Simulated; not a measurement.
{"formula": "Sc2PtAu6", "space_group": "C2/m", "property": "band gap", "method": {"name": "HSE06, without phonons or spin–orbit coupling", "program": "dft", "known_error": "In our tests HSE06 closed several narrow gaps, of up to 0.3 eV, and an optical one of 0.75 eV. A zero can also be false where the real crystal has a lower symmetry."}, "values": {"band_gap_eV": 0.0, "band_gap_with_spin_orbit_eV": null}, "structure": {"cell": {"a": 12.99, "b": 3.893, "c": 6.772, "beta": 111.87}, "sites": [["Sc", "4i", 0.4415, 0, 0.6855], ["Pt", "2a", 0, 0, 0], ["Au", "4i", 0.1035, 0, 0.6638], ["Au", "4i", 0.2252, 0, 0.3348], ["Au", "4i", 0.3363, 0, 0.9975]], "relaxed_in": "r²SCAN", "starting_structure": "a calculated one from the Alexandria database"}, "ground_state": {"method": "r²SCAN", "program": "dft", "energy_above_hull_meV_per_atom": 76, "band_gap_eV": 0.0, "band_gap_with_spin_orbit_eV": 0.0, "magnetic_order": "none"}, "notes_on_the_results": {"notes": ["HSE06 with spin–orbit coupling wasn't run, since so plain a metal would have no gap with it either."]}, "run_times": {"this_property": ["HSE06 single point with band energies (9 atoms, 108 k-points, bands at 12 k-points): 27 s on 16 vCPUs (AMD EPYC)."]}}